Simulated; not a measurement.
{"formula": "Ti2VFe", "space_group": "P4/mmm", "property": "magnetocrystalline anisotropy and orbital moments", "method": {"name": "r²SCAN with spin–orbit coupling, in the projected form, by second variation, summed by tetrahedra", "program": "dft", "known_error": "On 20 ferromagnetic metals in our tests, given their measured structures and orders, it had the measured easy direction for 16 and the anisotropy constant within a factor of two for 10, but another order can reverse its sign. r²SCAN has no unique form for spins that can tilt. On 60 random magnets with small cells, in the DFT code but with smearing, older PAW data and coarser k-meshes, the spin–orbit part in its multicollinear form, which we trust less, differed from the projected form's by a median of 21%, and had the other sign for 6. In the projected form, second variation came within 10% of self-consistent runs for 56 of the 58 of those that had both."}, "notes": ["In the calculated order, spins are opposed in all of the V–V pairs at 3.03 Å and in none at 4.29 Å. The real crystal's pattern can be another.", "The anisotropy is for 0 K, and includes the dipolar energy. We haven't tested the orbital moments against measurements.", "The remaining notes are on the crystal's structure and ground state.", "r²SCAN puts the magnetic metals Cr, Fe and Co too low in energy beside many of their compounds, so one that has been made can seem unstable, most of all where that element is among its competing phases.", "r²SCAN can give a metal moments that are too large, or that the real one lacks, and can choose the wrong order."], "values": {"anisotropy_constant_MJ_per_m3": 0.15, "anisotropy_energy_meV_per_magnetic_atom": 0.054, "easy_axis": "c", "direction_is_clear_of_the_k_point_error": true, "orbital_moments_μB": {"spins along c": {"V": -0.02, "Fe": 0.006}, "spins along a": {"V": -0.019, "Fe": 0.004}}}, "structure": {"cell": {"a": 3.03, "c": 6.236}, "sites": [["Ti", "2g", 0, 0, 0.2675], ["V", "1c", 0.5, 0.5, 0], ["Fe", "1d", 0.5, 0.5, 0.5]], "relaxed_in": "r²SCAN", "starting_structure": "a calculated one from the Alexandria database"}, "ground_state": {"method": "r²SCAN", "program": "dft", "energy_above_hull_meV_per_atom": 18, "magnetic_order": "antiferromagnetic"}, "notes_on_the_results": {"notes": ["Spin–orbit coupling is added to the collinear state by second variation. In r²SCAN the spin moments within atomic spheres are V ±1.96, Fe ±0.34 μB. The magnetic atoms are taken to be those of V.", "The easy axis is c. Spins at right angles to it, along a, cost 0.054 meV per magnetic atom more, so K = 0.151 MJ/m³, to within about 0.006 from the k-points and how they are summed.", "In meV per magnetic atom, the energy along a less that along c is made of +0.0216 from spin–orbit coupling in second variation with smearing, +0.0041 from removing the smearing and +0.0282 from the dipolar fields between the atoms (without a sample's shape). Half the change in each element's spin–orbit energy is Ti +0.0222, V −0.0161, Fe +0.0154. That splits what two elements cause together equally between them, and would add up to the first part if second order were exact.", "Orbital moments are means over a site's atoms, projected on orthogonalised (Löwdin) atomic orbitals, in second variation, and positive where parallel to the atom's spin.", "The dipolar part is summed over the spin density of the run without spin–orbit coupling. It leaves out each atom's field on itself, taking an atom to be all the points that lie nearest to it. With touching spheres as the atoms, it would be +0.0281 meV per magnetic atom, in place of +0.0282.", "In its projected form, r²SCAN sees the spin density only along the direction that is being tested, so a tilt of the spins away from that direction has no exchange field.", "By the DFT code's own check, the state without spin–orbit coupling may be unstable. No lower one was sought, and it could have another anisotropy.", "The finest k-mesh has 3,456 points. The directions' energies are summed on it by tetrahedra, which have no smearing but converge more slowly with the k-mesh. The density, the spin and orbital moments and the elements' shares have a Gaussian smearing of 0.1 eV. The PAW data and the cutoff, of 561 eV, are the defaults of the DFT code."]}, "run_times": {"this_property": ["r²SCAN single point (8 atoms, 432 k-points, spin-polarised): 86 s on 4 vCPUs (Intel Xeon).", "NumPy and SciPy, dipolar sum over the spin density: 6 s on 4 vCPUs (Intel Xeon).", "r²SCAN single point with force-theorem magnetic anisotropy, continued from the converged state (8 atoms, 432 k-points, 3,456-point k-mesh for the non-self-consistent bands, spin-polarised): 6.0 min on 4 vCPUs (Intel Xeon).", "Together these used 30 vCPU-minutes."]}}